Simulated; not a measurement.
{"material": "amorphous Ta₀.₅Y₀.₅O₁.₄₅N₀.₃₆ on 4H-SiC", "family": "amorphous insulators on GaN and silicon carbide", "design": {"channel": "4H-SiC", "host": "Ta", "guest": "Y", "share": 0.5, "nitrogen": 0.2}, "what": "one periodic stack of amorphous Ta₀.₅Y₀.₅O₁.₄₅N₀.₃₆ and 4H-SiC(0001), with two interfaces", "formula": "Ta16Y16C120H24N14O55Si120", "method": "Quenched from the melt with the learned potential PET-MAD, and partly relaxed in r²SCAN with the channel's inner planes held. The barriers use this stack's line-up, HSE06 edges for the channel, and dielectric-dependent PBE0 edges for the vibrating glass. The channel is two mirrored halves, whose backs are capped with hydrogen and face each other across a gap.", "check_against_measurements": {"summary": "Barriers for holes were compared with 18 photoemission values from three groups, mostly of simple oxides on GaN. A change of insulator within one group's values was 0.63 eV off, against 1.03 eV for predicting no change, but among the metal oxides alone it was hardly better than predicting no change. Barriers for electrons failed the same check (1.6 eV off, no better than no change), and oxynitrides, the interface's own dipole and the other properties are unchecked.", "properties": {"barrier for holes": {"bar": "missed, with an error in a change of 0.63 eV, where 0.5 was allowed and predicting no change gives 1.03", "least_change_taken_as_resolved": "0.65 eV"}}, "failed": {"barrier for electrons": "an error in a change of 1.63 eV, against a bar of 0.50 and 1.60 for predicting no change"}}, "known_limit": "Against 12 measured cases on GaN and SiC, ten of this method's conduction edges were within about 0.8 eV, as often high as low. MgO's was about 3 eV too low, and that of an oxide of Al and Ti 1.5 eV too high. So a change in the barrier for electrons between insulators was no better than predicting none.", "caveats": ["By our own rule, a cell is partly crystallised if its cations' strongest Bragg peak is over half a perfect crystal's. Glassy ones have 0.15 to 0.4 of it, and some lie between.", "The hybrid's gaps of these glasses can miss those of real films by about 2 eV either way. Silica's is 9.9 eV against a measured 8.9 (Afanas'ev and Stesmans, 2000), and MgO's barriers on GaN are 2.3 eV for holes and 0.1 for electrons, against a measured 1.2 and 2.8 (Supardan and colleagues, 2019)."], "quench_ps": 13.8, "partly_crystallised": false, "strongest_bragg_peak_of_the_cations": 0.274, "barriers_ev": {"electrons": -0.143, "holes": 1.666}, "r2scan_gap_at_one_k_point_ev": 2.283, "largest_force_left_ev_angstrom": 0.116, "structure_from_learned_potential": {"lattice_angstrom": [[9.228, 5.328, 0.0], [-9.228, 5.328, 0.0], [0.0, 0.0, 43.845]], "sites_fractional": [["Si", 0.0011, 0.505, 0.6261], ["Si", 0.1656, 0.8375, 0.6258], ["Si", 1.0, 0.0034, 0.6245], ["Si", 0.1644, 0.3363, 0.6272], ["Si", 0.3327, 0.6696, 0.6256], ["Si", 0.3335, 0.1695, 0.6249], ["Si", 0.4928, 0.4988, 0.6256], ["Si", 0.6673, 0.8328, 0.6248], ["Si", 0.5013, 0.0063, 0.6242], ["Si", 0.667, 0.341, 0.6255], ["Si", 0.8355, 0.6705, 0.6244], ["Si", 0.8306, 0.1669, 0.6256], ["C", 0.1665, 0.6705, 0.6114], ["C", 0.3322, 0.0023, 0.6108], ["C", 0.1669, 0.1708, 0.6113], ["C", 0.3288, 0.5013, 0.6111], ["C", 0.5013, 0.8361, 0.6108], ["C", 0.4983, 0.3352, 0.6107], ["C", 0.6653, 0.6657, 0.6112], ["C", 0.8326, 0.001, 0.6109], ["C", 0.6681, 0.1728, 0.611], ["C", 0.8355, 0.5041, 0.6109], ["C", 0.0, 0.8374, 0.6104], ["C", 0.9982, 0.3359, 0.6121], ["Si", 0.1666, 0.6672, 0.568], ["Si", 0.3329, 0.0002, 0.5677], ["Si", 0.167, 0.1678, 0.5679], ["Si", 0.3321, 0.4998, 0.568], ["Si", 0.5001, 0.8335, 0.5677], ["Si", 0.4994, 0.3334, 0.5677], ["Si", 0.6662, 0.6663, 0.5678], ["Si", 0.833, 0.0, 0.5676], ["Si", 0.6672, 0.168, 0.5678], ["Si", 0.8339, 0.5004, 0.5677], ["Si", 0.0001, 0.8341, 0.5674], ["Si", 0.9998, 0.3341, 0.5683], ["C", 0.1667, 0.5, 0.5534], ["C", 0.3333, 0.8333, 0.5534], ["C", 0.1667, 1.0, 0.5534], ["C", 0.3333, 0.3333, 0.5534], ["C", 0.5, 0.6667, 0.5534], ["C", 0.5, 0.1667, 0.5534], ["C", 0.6667, 0.5, 0.5534], ["C", 0.8333, 0.8333, 0.5534], ["C", 0.6667, 1.0, 0.5534], ["C", 0.8333, 0.3333, 0.5534], ["C", 0.0, 0.6667, 0.5534], ["C", 0.0, 0.1667, 0.5534], ["Si", 0.1667, 0.5, 0.5102], ["Si", 0.3333, 0.8333, 0.5102], ["Si", 0.1667, 1.0, 0.5102], ["Si", 0.3333, 0.3333, 0.5102], ["Si", 0.5, 0.6667, 0.5102], ["Si", 0.5, 0.1667, 0.5102], ["Si", 0.6667, 0.5, 0.5102], ["Si", 0.8333, 0.8333, 0.5102], ["Si", 0.6667, 1.0, 0.5102], ["Si", 0.8333, 0.3333, 0.5102], ["Si", 0.0, 0.6667, 0.5102], ["Si", 0.0, 0.1667, 0.5102], ["C", 0.1667, 0.6667, 0.4958], ["C", 0.3333, 0.0, 0.4958], ["C", 0.1667, 0.1667, 0.4958], ["C", 0.3333, 0.5, 0.4958], ["C", 0.5, 0.8333, 0.4958], ["C", 0.5, 0.3333, 0.4958], ["C", 0.6667, 0.6667, 0.4958], ["C", 0.8333, 0.0, 0.4958], ["C", 0.6667, 0.1667, 0.4958], ["C", 0.8333, 0.5, 0.4958], ["C", 0.0, 0.8333, 0.4958], ["C", 0.0, 0.3333, 0.4958], ["Si", 0.1667, 0.6667, 0.4527], ["Si", 0.3333, 0.0, 0.4527], ["Si", 0.1667, 0.1667, 0.4527], ["Si", 0.3333, 0.5, 0.4527], ["Si", 0.5, 0.8333, 0.4527], ["Si", 0.5, 0.3333, 0.4527], ["Si", 0.6667, 0.6667, 0.4527], ["Si", 0.8333, 0.0, 0.4527], ["Si", 0.6667, 0.1667, 0.4527], ["Si", 0.8333, 0.5, 0.4527], ["Si", 0.0, 0.8333, 0.4527], ["Si", 0.0, 0.3333, 0.4527], ["C", 1.0, 0.5, 0.4385], ["C", 0.1667, 0.8333, 0.4385], ["C", 0.0, 0.0, 0.4385], ["C", 0.1667, 0.3333, 0.4385], ["C", 0.3333, 0.6667, 0.4385], ["C", 0.3333, 0.1667, 0.4385], ["C", 0.5, 0.5, 0.4385], ["C", 0.6667, 0.8333, 0.4385], ["C", 0.5, 1.0, 0.4385], ["C", 0.6667, 0.3333, 0.4385], ["C", 0.8333, 0.6667, 0.4385], ["C", 0.8333, 0.1667, 0.4385], ["Si", 1.0, 0.5, 0.3953], ["Si", 0.1667, 0.8333, 0.3953], ["Si", 0.0, 0.0, 0.3953], ["Si", 0.1667, 0.3333, 0.3953], ["Si", 0.3333, 0.6667, 0.3953], ["Si", 0.3333, 0.1667, 0.3953], ["Si", 0.5, 0.5, 0.3953], ["Si", 0.6667, 0.8333, 0.3953], ["Si", 0.5, 1.0, 0.3953], ["Si", 0.6667, 0.3333, 0.3953], ["Si", 0.8333, 0.6667, 0.3953], ["Si", 0.8333, 0.1667, 0.3953], ["C", 0.1667, 0.6667, 0.3809], ["C", 0.3333, 0.0, 0.3809], ["C", 0.1667, 0.1667, 0.3809], ["C", 0.3333, 0.5, 0.3809], ["C", 0.5, 0.8333, 0.3809], ["C", 0.5, 0.3333, 0.3809], ["C", 0.6667, 0.6667, 0.3809], ["C", 0.8333, 0.0, 0.3809], ["C", 0.6667, 0.1667, 0.3809], ["C", 0.8333, 0.5, 0.3809], ["C", 0.0, 0.8333, 0.3809], ["C", 0.0, 0.3333, 0.3809], ["H", 0.1667, 0.6667, 0.3565], ["H", 0.3333, 0.0, 0.3565], ["H", 0.1667, 0.1667, 0.3565], ["H", 0.3333, 0.5, 0.3565], ["H", 0.5, 0.8333, 0.3565], ["H", 0.5, 0.3333, 0.3565], ["H", 0.6667, 0.6667, 0.3565], ["H", 0.8333, 0.0, 0.3565], ["H", 0.6667, 0.1667, 0.3565], ["H", 0.8333, 0.5, 0.3565], ["H", 0.0, 0.8333, 0.3565], ["H", 0.0, 0.3333, 0.3565], ["Si", 0.0047, 0.5026, 0.9997], ["Si", 0.1703, 0.8319, 0.0002], ["Si", 0.0026, 0.9984, 0.9996], ["Si", 0.1644, 0.3315, 0.9998], ["Si", 0.3361, 0.6682, 0.0001], ["Si", 0.3363, 0.1679, 0.9989], ["Si", 0.5019, 0.4973, 0.0001], ["Si", 0.6665, 0.8321, 0.9992], ["Si", 0.505, 0.0009, 0.0008], ["Si", 0.6674, 0.3305, 0.0003], ["Si", 0.8284, 0.664, 0.9998], ["Si", 0.8373, 0.1702, 0.0004], ["C", 0.1692, 0.6669, 0.0147], ["C", 0.3356, 0.0002, 0.0135], ["C", 0.1683, 0.1659, 0.014], ["C", 0.3344, 0.499, 0.0132], ["C", 0.5016, 0.8336, 0.0146], ["C", 0.5021, 0.3323, 0.0147], ["C", 0.6653, 0.6657, 0.0148], ["C", 0.8356, 0.0008, 0.0131], ["C", 0.6701, 0.167, 0.015], ["C", 0.8348, 0.4995, 0.0133], ["C", 0.0008, 0.8306, 0.0137], ["C", 0.0012, 0.3354, 0.0149], ["Si", 0.1669, 0.6666, 0.0576], ["Si", 0.3336, 0.0001, 0.0571], ["Si", 0.167, 0.1666, 0.0571], ["Si", 0.3337, 0.4998, 0.057], ["Si", 0.5003, 0.8333, 0.0575], ["Si", 0.5003, 0.3332, 0.0574], ["Si", 0.6662, 0.6664, 0.0574], ["Si", 0.8338, 0.0002, 0.0569], ["Si", 0.6674, 0.1669, 0.0578], ["Si", 0.8335, 0.4999, 0.057], ["Si", 0.0001, 0.8328, 0.0571], ["Si", 0.0, 0.3337, 0.0576], ["C", 0.1667, 0.5, 0.0717], ["C", 0.3333, 0.8333, 0.0717], ["C", 0.1667, 1.0, 0.0717], ["C", 0.3333, 0.3333, 0.0717], ["C", 0.5, 0.6667, 0.0717], ["C", 0.5, 0.1667, 0.0717], ["C", 0.6667, 0.5, 0.0717], ["C", 0.8333, 0.8333, 0.0717], ["C", 0.6667, 1.0, 0.0717], ["C", 0.8333, 0.3333, 0.0717], ["C", 0.0, 0.6667, 0.0717], ["C", 0.0, 0.1667, 0.0717], ["Si", 0.1667, 0.5, 0.1149], ["Si", 0.3333, 0.8333, 0.1149], ["Si", 0.1667, 1.0, 0.1149], ["Si", 0.3333, 0.3333, 0.1149], ["Si", 0.5, 0.6667, 0.1149], ["Si", 0.5, 0.1667, 0.1149], ["Si", 0.6667, 0.5, 0.1149], ["Si", 0.8333, 0.8333, 0.1149], ["Si", 0.6667, 1.0, 0.1149], ["Si", 0.8333, 0.3333, 0.1149], ["Si", 0.0, 0.6667, 0.1149], ["Si", 0.0, 0.1667, 0.1149], ["C", 0.1667, 0.6667, 0.1292], ["C", 0.3333, 0.0, 0.1292], ["C", 0.1667, 0.1667, 0.1292], ["C", 0.3333, 0.5, 0.1292], ["C", 0.5, 0.8333, 0.1292], ["C", 0.5, 0.3333, 0.1292], ["C", 0.6667, 0.6667, 0.1292], ["C", 0.8333, 0.0, 0.1292], ["C", 0.6667, 0.1667, 0.1292], ["C", 0.8333, 0.5, 0.1292], ["C", 0.0, 0.8333, 0.1292], ["C", 0.0, 0.3333, 0.1292], ["Si", 0.1667, 0.6667, 0.1723], ["Si", 0.3333, 0.0, 0.1723], ["Si", 0.1667, 0.1667, 0.1723], ["Si", 0.3333, 0.5, 0.1723], ["Si", 0.5, 0.8333, 0.1723], ["Si", 0.5, 0.3333, 0.1723], ["Si", 0.6667, 0.6667, 0.1723], ["Si", 0.8333, 0.0, 0.1723], ["Si", 0.6667, 0.1667, 0.1723], ["Si", 0.8333, 0.5, 0.1723], ["Si", 0.0, 0.8333, 0.1723], ["Si", 0.0, 0.3333, 0.1723], ["C", 1.0, 0.5, 0.1865], ["C", 0.1667, 0.8333, 0.1865], ["C", 0.0, 0.0, 0.1865], ["C", 0.1667, 0.3333, 0.1865], ["C", 0.3333, 0.6667, 0.1865], ["C", 0.3333, 0.1667, 0.1865], ["C", 0.5, 0.5, 0.1865], ["C", 0.6667, 0.8333, 0.1865], ["C", 0.5, 1.0, 0.1865], ["C", 0.6667, 0.3333, 0.1865], ["C", 0.8333, 0.6667, 0.1865], ["C", 0.8333, 0.1667, 0.1865], ["Si", 1.0, 0.5, 0.2297], ["Si", 0.1667, 0.8333, 0.2297], ["Si", 0.0, 0.0, 0.2297], ["Si", 0.1667, 0.3333, 0.2297], ["Si", 0.3333, 0.6667, 0.2297], ["Si", 0.3333, 0.1667, 0.2297], ["Si", 0.5, 0.5, 0.2297], ["Si", 0.6667, 0.8333, 0.2297], ["Si", 0.5, 1.0, 0.2297], ["Si", 0.6667, 0.3333, 0.2297], ["Si", 0.8333, 0.6667, 0.2297], ["Si", 0.8333, 0.1667, 0.2297], ["C", 0.1667, 0.6667, 0.2441], ["C", 0.3333, 0.0, 0.2441], ["C", 0.1667, 0.1667, 0.2441], ["C", 0.3333, 0.5, 0.2441], ["C", 0.5, 0.8333, 0.2441], ["C", 0.5, 0.3333, 0.2441], ["C", 0.6667, 0.6667, 0.2441], ["C", 0.8333, 0.0, 0.2441], ["C", 0.6667, 0.1667, 0.2441], ["C", 0.8333, 0.5, 0.2441], ["C", 0.0, 0.8333, 0.2441], ["C", 0.0, 0.3333, 0.2441], ["H", 0.1667, 0.6667, 0.2685], ["H", 0.3333, 0.0, 0.2685], ["H", 0.1667, 0.1667, 0.2685], ["H", 0.3333, 0.5, 0.2685], ["H", 0.5, 0.8333, 0.2685], ["H", 0.5, 0.3333, 0.2685], ["H", 0.6667, 0.6667, 0.2685], ["H", 0.8333, 0.0, 0.2685], ["H", 0.6667, 0.1667, 0.2685], ["H", 0.8333, 0.5, 0.2685], ["H", 0.0, 0.8333, 0.2685], ["H", 0.0, 0.3333, 0.2685], ["Y", 0.6773, 0.6872, 0.8168], ["O", 0.1735, 0.8221, 0.962], ["Ta", 0.6644, 0.1409, 0.9338], ["N", 0.35, 0.1838, 0.9601], ["O", 0.0105, 0.5252, 0.6644], ["O", 0.5665, 0.4456, 0.7982], ["Ta", 0.2743, 0.5832, 0.7877], ["O", 0.9778, 0.0947, 0.8429], ["O", 0.3749, 0.86, 0.9066], ["N", 0.1498, 0.423, 0.826], ["O", 0.8343, 0.3126, 0.9139], ["O", 0.1375, 0.6667, 0.7192], ["O", 0.362, 0.3305, 0.9074], ["O", 0.6578, 0.3145, 0.9626], ["O", 0.4434, 0.1299, 0.7912], ["Y", 0.1965, 0.517, 0.701], ["O", 0.2521, 0.226, 0.7854], ["O", 0.5348, 0.2393, 0.8466], ["O", 0.4642, 0.8658, 0.7209], ["O", 0.6652, 0.3565, 0.6623], ["Y", 0.6523, 0.5837, 0.6932], ["O", 0.5112, 0.4885, 0.9623], ["O", 0.3273, 0.1582, 0.6631], ["O", 0.0115, 0.9906, 0.9623], ["O", 0.6653, 0.0421, 0.7737], ["Y", 0.2725, 0.4328, 0.877], ["O", 0.818, 0.0363, 0.7272], ["Ta", 0.229, 0.7161, 0.9303], ["O", 0.9263, 0.8009, 0.8391], ["N", 0.1016, 0.1165, 0.7172], ["Ta", 0.9978, 0.7008, 0.8056], ["N", 0.1391, 0.3232, 0.9613], ["O", 0.8337, 0.5651, 0.7167], ["O", 0.5267, 0.3794, 0.7245], ["O", 0.8132, 0.662, 0.9627], ["N", 0.5438, 0.1891, 0.9089], ["Y", 0.6149, 0.1084, 0.8164], ["Y", 0.9815, 0.8032, 0.9336], ["Y", 0.5734, 0.8146, 0.7582], ["O", 0.8322, 0.6442, 0.7829], ["N", 0.4739, 0.9405, 0.8508], ["O", 0.1053, 0.992, 0.8906], ["O", 0.0087, 0.0167, 0.6626], ["O", 0.6698, 0.001, 0.907], ["O", 0.6612, 0.8255, 0.6631], ["O", 0.3609, 0.7845, 0.7782], ["O", 0.8326, 0.1515, 0.6629], ["O", 0.7096, 0.8623, 0.8543], ["Ta", 0.5536, 0.8621, 0.877], ["O", 0.7614, 0.854, 0.7863], ["N", 0.1442, 0.8419, 0.6648], ["Y", 0.741, 0.3825, 0.8771], ["O", 0.1108, 0.8797, 0.7843], ["O", 0.9927, 0.3153, 0.7199], ["Ta", 0.9908, 0.179, 0.6901], ["N", 0.2927, 0.5054, 0.7503], ["Y", 0.1628, 0.164, 0.9316], ["Ta", 0.5036, 0.849, 0.6802], ["O", 0.8454, 0.6733, 0.6621], ["Ta", 0.4249, 0.2692, 0.814], ["Y", 0.3679, 0.0413, 0.8778], ["Ta", 0.5039, 0.3249, 0.934], ["Y", 0.6238, 0.6684, 0.9288], ["Ta", 0.8279, 0.1879, 0.7516], ["O", 0.4786, 0.4934, 0.6621], ["Ta", 0.1195, 0.2321, 0.8159], ["O", 0.3333, 0.6802, 0.963], ["N", 0.143, 0.3268, 0.6668], ["Ta", 0.9273, 0.928, 0.8674], ["O", 0.839, 0.1908, 0.9623], ["O", 0.4573, 0.6382, 0.8071], ["O", 0.8041, 0.3264, 0.7859], ["O", 0.9784, 0.21, 0.7824], ["O", 0.5294, 0.0162, 0.9636], ["N", 0.3397, 0.6803, 0.665], ["O", 0.8109, 0.2545, 0.8444], ["Y", 0.303, 0.2969, 0.739], ["O", 0.6881, 0.737, 0.7288], ["Y", 0.9056, 0.8932, 0.7478], ["Y", 0.2551, 0.8666, 0.7488], ["O", 0.7113, 0.2512, 0.7306], ["Ta", 0.949, 0.4092, 0.8187], ["Y", 0.5431, 0.197, 0.6955], ["Y", 0.7096, 0.4347, 0.7564], ["O", 0.3273, 0.0629, 0.7195], ["O", 0.0665, 0.2618, 0.9015], ["O", 0.0212, 0.5104, 0.9619], ["O", 0.4675, 0.6595, 0.8885], ["O", 0.0744, 0.7039, 0.9079], ["O", 0.6587, 0.8234, 0.9627], ["Ta", 0.1713, 0.0142, 0.6899], ["O", 0.046, 0.8446, 0.718], ["N", 0.5078, 0.0125, 0.6632], ["N", 0.9157, 0.5445, 0.8402], ["N", 0.2809, 0.2619, 0.8433], ["Ta", 0.0004, 0.67, 0.6911], ["O", 0.8258, 0.8248, 0.9032], ["Ta", 0.025, 0.3613, 0.9336], ["N", 0.0808, 0.5903, 0.79], ["O", 0.6588, 0.4916, 0.9082], ["O", 0.1813, 0.5307, 0.9117]]}, "structure_after_r2scan": {"lattice_angstrom": [[9.228, 5.328, 0.0], [-9.228, 5.328, 0.0], [0.0, 0.0, 43.845]], "sites_fractional": [["Si", 1.0, 0.5035, 0.6257], ["Si", 0.1638, 0.8355, 0.6257], ["Si", 0.9992, 0.0021, 0.6242], ["Si", 0.1638, 0.3351, 0.6267], ["Si", 0.3328, 0.6686, 0.6256], ["Si", 0.3327, 0.1676, 0.6247], ["Si", 0.4911, 0.4967, 0.6252], ["Si", 0.6671, 0.8321, 0.6244], ["Si", 0.5004, 0.0034, 0.6244], ["Si", 0.6653, 0.3389, 0.6256], ["Si", 0.834, 0.6688, 0.6243], ["Si", 0.8301, 0.1657, 0.6252], ["C", 0.1661, 0.6692, 0.6115], ["C", 0.3316, 0.0004, 0.6109], ["C", 0.1665, 0.1695, 0.6112], ["C", 0.3283, 0.5005, 0.6109], ["C", 0.5007, 0.8349, 0.6105], ["C", 0.4973, 0.3335, 0.6106], ["C", 0.6643, 0.6643, 0.6112], ["C", 0.8323, 0.0003, 0.6106], ["C", 0.6669, 0.1712, 0.6112], ["C", 0.8341, 0.5023, 0.611], ["C", 0.9986, 0.8358, 0.6104], ["C", 0.9973, 0.3349, 0.6118], ["Si", 0.1666, 0.6671, 0.568], ["Si", 0.3328, 0.9997, 0.5677], ["Si", 0.167, 0.1677, 0.5679], ["Si", 0.3319, 0.4997, 0.5679], ["Si", 0.5, 0.8333, 0.5676], ["Si", 0.4993, 0.333, 0.5677], ["Si", 0.6661, 0.666, 0.5678], ["Si", 0.833, 0.9998, 0.5675], ["Si", 0.6669, 0.1678, 0.5679], ["Si", 0.8335, 0.5, 0.5678], ["Si", 0.9998, 0.8338, 0.5675], ["Si", 0.9996, 0.3339, 0.5682], ["C", 0.1667, 0.5, 0.5534], ["C", 0.3333, 0.8333, 0.5534], ["C", 0.1667, 1.0, 0.5534], ["C", 0.3333, 0.3333, 0.5534], ["C", 0.5, 0.6667, 0.5534], ["C", 0.5, 0.1667, 0.5534], ["C", 0.6667, 0.5, 0.5534], ["C", 0.8333, 0.8333, 0.5534], ["C", 0.6667, 1.0, 0.5534], ["C", 0.8333, 0.3333, 0.5534], ["C", 0.0, 0.6667, 0.5534], ["C", 0.0, 0.1667, 0.5534], ["Si", 0.1667, 0.5, 0.5102], ["Si", 0.3333, 0.8333, 0.5102], ["Si", 0.1667, 1.0, 0.5102], ["Si", 0.3333, 0.3333, 0.5102], ["Si", 0.5, 0.6667, 0.5102], ["Si", 0.5, 0.1667, 0.5102], ["Si", 0.6667, 0.5, 0.5102], ["Si", 0.8333, 0.8333, 0.5102], ["Si", 0.6667, 1.0, 0.5102], ["Si", 0.8333, 0.3333, 0.5102], ["Si", 0.0, 0.6667, 0.5102], ["Si", 0.0, 0.1667, 0.5102], ["C", 0.1667, 0.6667, 0.4958], ["C", 0.3333, 0.0, 0.4958], ["C", 0.1667, 0.1667, 0.4958], ["C", 0.3333, 0.5, 0.4958], ["C", 0.5, 0.8333, 0.4958], ["C", 0.5, 0.3333, 0.4958], ["C", 0.6667, 0.6667, 0.4958], ["C", 0.8333, 0.0, 0.4958], ["C", 0.6667, 0.1667, 0.4958], ["C", 0.8333, 0.5, 0.4958], ["C", 0.0, 0.8333, 0.4958], ["C", 0.0, 0.3333, 0.4958], ["Si", 0.1667, 0.6667, 0.4527], ["Si", 0.3333, 0.0, 0.4527], ["Si", 0.1667, 0.1667, 0.4527], ["Si", 0.3333, 0.5, 0.4527], ["Si", 0.5, 0.8333, 0.4527], ["Si", 0.5, 0.3333, 0.4527], ["Si", 0.6667, 0.6667, 0.4527], ["Si", 0.8333, 0.0, 0.4527], ["Si", 0.6667, 0.1667, 0.4527], ["Si", 0.8333, 0.5, 0.4527], ["Si", 0.0, 0.8333, 0.4527], ["Si", 0.0, 0.3333, 0.4527], ["C", 1.0, 0.5, 0.4385], ["C", 0.1667, 0.8333, 0.4385], ["C", 0.0, 0.0, 0.4385], ["C", 0.1667, 0.3333, 0.4385], ["C", 0.3333, 0.6667, 0.4385], ["C", 0.3333, 0.1667, 0.4385], ["C", 0.5, 0.5, 0.4385], ["C", 0.6667, 0.8333, 0.4385], ["C", 0.5, 1.0, 0.4385], ["C", 0.6667, 0.3333, 0.4385], ["C", 0.8333, 0.6667, 0.4385], ["C", 0.8333, 0.1667, 0.4385], ["Si", 1.0, 0.5, 0.3953], ["Si", 0.1667, 0.8333, 0.3953], ["Si", 0.0, 0.0, 0.3953], ["Si", 0.1667, 0.3333, 0.3953], ["Si", 0.3333, 0.6667, 0.3953], ["Si", 0.3333, 0.1667, 0.3953], ["Si", 0.5, 0.5, 0.3953], ["Si", 0.6667, 0.8333, 0.3953], ["Si", 0.5, 1.0, 0.3953], ["Si", 0.6667, 0.3333, 0.3953], ["Si", 0.8333, 0.6667, 0.3953], ["Si", 0.8333, 0.1667, 0.3953], ["C", 0.1667, 0.6667, 0.3809], ["C", 0.3333, 0.0, 0.3809], ["C", 0.1667, 0.1667, 0.3809], ["C", 0.3333, 0.5, 0.3809], ["C", 0.5, 0.8333, 0.3809], ["C", 0.5, 0.3333, 0.3809], ["C", 0.6667, 0.6667, 0.3809], ["C", 0.8333, 0.0, 0.3809], ["C", 0.6667, 0.1667, 0.3809], ["C", 0.8333, 0.5, 0.3809], ["C", 0.0, 0.8333, 0.3809], ["C", 0.0, 0.3333, 0.3809], ["H", 0.1667, 0.6667, 0.3565], ["H", 0.3333, 0.0, 0.3565], ["H", 0.1667, 0.1667, 0.3565], ["H", 0.3333, 0.5, 0.3565], ["H", 0.5, 0.8333, 0.3565], ["H", 0.5, 0.3333, 0.3565], ["H", 0.6667, 0.6667, 0.3565], ["H", 0.8333, 0.0, 0.3565], ["H", 0.6667, 0.1667, 0.3565], ["H", 0.8333, 0.5, 0.3565], ["H", 0.0, 0.8333, 0.3565], ["H", 0.0, 0.3333, 0.3565], ["Si", 0.0044, 0.5014, 0.9996], ["Si", 0.1699, 0.8303, 0.0002], ["Si", 0.0019, 0.9965, 0.9995], ["Si", 0.1633, 0.329, 0.9998], ["Si", 0.3359, 0.6666, 0.0002], ["Si", 0.3353, 0.1662, 0.9989], ["Si", 0.5016, 0.4959, 0.0002], ["Si", 0.666, 0.8307, 0.9992], ["Si", 0.5043, 0.9991, 0.0008], ["Si", 0.6667, 0.3289, 0.0001], ["Si", 0.828, 0.6626, 0.9997], ["Si", 0.8363, 0.1684, 0.0004], ["C", 0.1688, 0.6655, 0.0147], ["C", 0.3352, 0.9988, 0.0133], ["C", 0.1673, 0.1641, 0.014], ["C", 0.3339, 0.4974, 0.0131], ["C", 0.5013, 0.8323, 0.0146], ["C", 0.5018, 0.3311, 0.0146], ["C", 0.665, 0.6644, 0.0147], ["C", 0.8353, 0.9995, 0.013], ["C", 0.6692, 0.1657, 0.0149], ["C", 0.8343, 0.498, 0.013], ["C", 0.0005, 0.8291, 0.0135], ["C", 0.0004, 0.3341, 0.0148], ["Si", 0.1669, 0.6664, 0.0575], ["Si", 0.3335, 0.9998, 0.057], ["Si", 0.1668, 0.1662, 0.0571], ["Si", 0.3335, 0.4994, 0.0569], ["Si", 0.5002, 0.833, 0.0574], ["Si", 0.5002, 0.3329, 0.0574], ["Si", 0.6661, 0.6661, 0.0574], ["Si", 0.8337, 0.0, 0.0568], ["Si", 0.6672, 0.1666, 0.0577], ["Si", 0.8334, 0.4995, 0.0569], ["Si", 0.0, 0.8324, 0.057], ["Si", 0.9999, 0.3335, 0.0575], ["C", 0.1667, 0.5, 0.0717], ["C", 0.3333, 0.8333, 0.0717], ["C", 0.1667, 1.0, 0.0717], ["C", 0.3333, 0.3333, 0.0717], ["C", 0.5, 0.6667, 0.0717], ["C", 0.5, 0.1667, 0.0717], ["C", 0.6667, 0.5, 0.0717], ["C", 0.8333, 0.8333, 0.0717], ["C", 0.6667, 1.0, 0.0717], ["C", 0.8333, 0.3333, 0.0717], ["C", 0.0, 0.6667, 0.0717], ["C", 0.0, 0.1667, 0.0717], ["Si", 0.1667, 0.5, 0.1149], ["Si", 0.3333, 0.8333, 0.1149], ["Si", 0.1667, 1.0, 0.1149], ["Si", 0.3333, 0.3333, 0.1149], ["Si", 0.5, 0.6667, 0.1149], ["Si", 0.5, 0.1667, 0.1149], ["Si", 0.6667, 0.5, 0.1149], ["Si", 0.8333, 0.8333, 0.1149], ["Si", 0.6667, 1.0, 0.1149], ["Si", 0.8333, 0.3333, 0.1149], ["Si", 0.0, 0.6667, 0.1149], ["Si", 0.0, 0.1667, 0.1149], ["C", 0.1667, 0.6667, 0.1292], ["C", 0.3333, 0.0, 0.1292], ["C", 0.1667, 0.1667, 0.1292], ["C", 0.3333, 0.5, 0.1292], ["C", 0.5, 0.8333, 0.1292], ["C", 0.5, 0.3333, 0.1292], ["C", 0.6667, 0.6667, 0.1292], ["C", 0.8333, 0.0, 0.1292], ["C", 0.6667, 0.1667, 0.1292], ["C", 0.8333, 0.5, 0.1292], ["C", 0.0, 0.8333, 0.1292], ["C", 0.0, 0.3333, 0.1292], ["Si", 0.1667, 0.6667, 0.1723], ["Si", 0.3333, 0.0, 0.1723], ["Si", 0.1667, 0.1667, 0.1723], ["Si", 0.3333, 0.5, 0.1723], ["Si", 0.5, 0.8333, 0.1723], ["Si", 0.5, 0.3333, 0.1723], ["Si", 0.6667, 0.6667, 0.1723], ["Si", 0.8333, 0.0, 0.1723], ["Si", 0.6667, 0.1667, 0.1723], ["Si", 0.8333, 0.5, 0.1723], ["Si", 0.0, 0.8333, 0.1723], ["Si", 0.0, 0.3333, 0.1723], ["C", 1.0, 0.5, 0.1865], ["C", 0.1667, 0.8333, 0.1865], ["C", 0.0, 0.0, 0.1865], ["C", 0.1667, 0.3333, 0.1865], ["C", 0.3333, 0.6667, 0.1865], ["C", 0.3333, 0.1667, 0.1865], ["C", 0.5, 0.5, 0.1865], ["C", 0.6667, 0.8333, 0.1865], ["C", 0.5, 1.0, 0.1865], ["C", 0.6667, 0.3333, 0.1865], ["C", 0.8333, 0.6667, 0.1865], ["C", 0.8333, 0.1667, 0.1865], ["Si", 1.0, 0.5, 0.2297], ["Si", 0.1667, 0.8333, 0.2297], ["Si", 0.0, 0.0, 0.2297], ["Si", 0.1667, 0.3333, 0.2297], ["Si", 0.3333, 0.6667, 0.2297], ["Si", 0.3333, 0.1667, 0.2297], ["Si", 0.5, 0.5, 0.2297], ["Si", 0.6667, 0.8333, 0.2297], ["Si", 0.5, 1.0, 0.2297], ["Si", 0.6667, 0.3333, 0.2297], ["Si", 0.8333, 0.6667, 0.2297], ["Si", 0.8333, 0.1667, 0.2297], ["C", 0.1667, 0.6667, 0.2441], ["C", 0.3333, 0.0, 0.2441], ["C", 0.1667, 0.1667, 0.2441], ["C", 0.3333, 0.5, 0.2441], ["C", 0.5, 0.8333, 0.2441], ["C", 0.5, 0.3333, 0.2441], ["C", 0.6667, 0.6667, 0.2441], ["C", 0.8333, 0.0, 0.2441], ["C", 0.6667, 0.1667, 0.2441], ["C", 0.8333, 0.5, 0.2441], ["C", 0.0, 0.8333, 0.2441], ["C", 0.0, 0.3333, 0.2441], ["H", 0.1667, 0.6667, 0.2685], ["H", 0.3333, 0.0, 0.2685], ["H", 0.1667, 0.1667, 0.2685], ["H", 0.3333, 0.5, 0.2685], ["H", 0.5, 0.8333, 0.2685], ["H", 0.5, 0.3333, 0.2685], ["H", 0.6667, 0.6667, 0.2685], ["H", 0.8333, 0.0, 0.2685], ["H", 0.6667, 0.1667, 0.2685], ["H", 0.8333, 0.5, 0.2685], ["H", 0.0, 0.8333, 0.2685], ["H", 0.0, 0.3333, 0.2685], ["Y", 0.6804, 0.685, 0.8162], ["O", 0.173, 0.8192, 0.9618], ["Ta", 0.6623, 0.1355, 0.9335], ["N", 0.3474, 0.1818, 0.96], ["O", 0.0089, 0.5234, 0.6642], ["O", 0.5727, 0.4441, 0.799], ["Ta", 0.2681, 0.5711, 0.7872], ["O", 0.9815, 0.086, 0.8419], ["O", 0.3768, 0.8523, 0.9065], ["N", 0.1501, 0.4172, 0.8262], ["O", 0.8319, 0.3076, 0.9136], ["O", 0.1351, 0.6603, 0.7188], ["O", 0.3607, 0.3254, 0.9072], ["O", 0.6562, 0.3116, 0.9622], ["O", 0.4538, 0.1342, 0.789], ["Y", 0.1977, 0.5137, 0.701], ["O", 0.2523, 0.2153, 0.7852], ["O", 0.5313, 0.2285, 0.8461], ["O", 0.4591, 0.864, 0.7215], ["O", 0.6608, 0.3526, 0.6626], ["Y", 0.6465, 0.5675, 0.6922], ["O", 0.5108, 0.4859, 0.9623], ["O", 0.3267, 0.1546, 0.6629], ["O", 0.0113, 0.9874, 0.962], ["O", 0.6639, 0.0319, 0.773], ["Y", 0.2704, 0.429, 0.8771], ["O", 0.8161, 0.0328, 0.7257], ["Ta", 0.228, 0.7118, 0.9307], ["O", 0.919, 0.7888, 0.8392], ["N", 0.1006, 0.1136, 0.7164], ["Ta", 0.9987, 0.6896, 0.8058], ["N", 0.1359, 0.3174, 0.9612], ["O", 0.8345, 0.5721, 0.7178], ["O", 0.5293, 0.3728, 0.7247], ["O", 0.8124, 0.66, 0.9626], ["N", 0.5392, 0.1827, 0.909], ["Y", 0.6132, 0.0996, 0.8156], ["Y", 0.9801, 0.7993, 0.9334], ["Y", 0.5592, 0.7999, 0.7589], ["O", 0.84, 0.6481, 0.7813], ["N", 0.4693, 0.9296, 0.85], ["O", 0.1046, 0.9852, 0.8898], ["O", 0.0078, 0.0142, 0.6624], ["O", 0.6702, 0.9976, 0.9067], ["O", 0.6632, 0.826, 0.6624], ["O", 0.3512, 0.7721, 0.7781], ["O", 0.8316, 0.1507, 0.6626], ["O", 0.7103, 0.8597, 0.8536], ["Ta", 0.5517, 0.8568, 0.8769], ["O", 0.7563, 0.8433, 0.7835], ["N", 0.1417, 0.8387, 0.6649], ["Y", 0.7384, 0.3767, 0.8771], ["O", 0.1371, 0.8714, 0.7905], ["O", 0.9925, 0.311, 0.7198], ["Ta", 0.9896, 0.1782, 0.6895], ["N", 0.2915, 0.4979, 0.7498], ["Y", 0.1606, 0.1595, 0.9313], ["Ta", 0.5063, 0.8449, 0.6811], ["O", 0.8431, 0.6692, 0.6621], ["Ta", 0.4294, 0.2655, 0.8135], ["Y", 0.3644, 0.0314, 0.8777], ["Ta", 0.5025, 0.3205, 0.9341], ["Y", 0.6222, 0.6657, 0.9294], ["Ta", 0.8273, 0.1812, 0.7519], ["O", 0.4736, 0.4877, 0.6617], ["Ta", 0.1231, 0.2267, 0.8158], ["O", 0.3337, 0.6766, 0.9629], ["N", 0.1415, 0.3254, 0.6663], ["Ta", 0.9237, 0.9191, 0.867], ["O", 0.8381, 0.1893, 0.9621], ["O", 0.4587, 0.6332, 0.8047], ["O", 0.7971, 0.3138, 0.7864], ["O", 0.9795, 0.2123, 0.7826], ["O", 0.528, 0.0119, 0.9634], ["N", 0.3429, 0.6799, 0.6651], ["O", 0.8067, 0.2434, 0.8444], ["Y", 0.3034, 0.2874, 0.739], ["O", 0.6651, 0.7285, 0.7251], ["Y", 0.8821, 0.8715, 0.743], ["Y", 0.2542, 0.8629, 0.7487], ["O", 0.7155, 0.2494, 0.7305], ["Ta", 0.9464, 0.3969, 0.8189], ["Y", 0.5451, 0.1899, 0.6959], ["Y", 0.7124, 0.4302, 0.7569], ["O", 0.3278, 0.0638, 0.7196], ["O", 0.0642, 0.2588, 0.9016], ["O", 0.0224, 0.5101, 0.9615], ["O", 0.4681, 0.6539, 0.8875], ["O", 0.077, 0.7039, 0.9075], ["O", 0.6589, 0.8221, 0.9627], ["Ta", 0.1717, 0.0131, 0.6899], ["O", 0.0515, 0.8439, 0.7187], ["N", 0.5076, 0.0051, 0.6635], ["N", 0.9132, 0.5332, 0.8398], ["N", 0.2866, 0.2638, 0.8426], ["Ta", 0.0009, 0.6677, 0.6909], ["O", 0.8235, 0.8188, 0.9031], ["Ta", 0.0226, 0.357, 0.934], ["N", 0.0702, 0.5713, 0.7886], ["O", 0.6576, 0.4873, 0.9083], ["O", 0.1802, 0.527, 0.9122]]}, "definitions": "The barrier for holes is the channel's valence edge less the insulator's, and that for electrons is the insulator's conduction edge less the channel's. By our own rule, the glass's valence edge passes over one filled level for every 20 anions, which in oxides usually puts it 0.2 to 0.7 eV under the highest, and with nitrogen can put it further. Its conduction edge passes over up to as many empty levels that are spread over fewer than ten atoms.", "run_times": ["r²SCAN and HSE06 on the channel's crystal (8 atoms): 8 s on 16 vCPUs (Intel Xeon).", "melt, quench and vibrations of the glass with PET-MAD, 6 runs (96 atoms): 1,763 to 1,909 s each on 4 vCPUs (AMD EPYC).", "r²SCAN relaxation of the glass in the DFT code, 6 runs (96 atoms): 224 to 986 s each on 16 vCPUs (Intel Xeon).", "levels of the glass in the DFT code, once with HSE06 and twice with dielectric-dependent PBE0, 6 runs (96 atoms): 315 to 488 s each on 16 vCPUs (Intel Xeon).", "melt and quench of the insulator on the channel with PET-MAD, 10 runs (269 atoms): 802 to 1,471 s each on 16 vCPUs (AMD EPYC, Intel Xeon).", "r²SCAN relaxation of the stack in the DFT code, 10 runs (365 atoms): 210 to 545 s each on 16 vCPUs (Intel Xeon)."]}